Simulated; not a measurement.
{"formula": "C13H11CdNO7", "space_group": "P-1", "property": "electric field gradients and quadrupole couplings", "method": {"name": "r²SCAN+rVV10", "program": "dft", "known_error": "In our tests on 74 crystals, 83 quadrupole couplings of various elements lay typically 10% from the measured ones, and within 25% four times in five, though small ones can be far off."}, "notes": ["The gradients are for atoms at rest. Vzz is the tensor's principal value of largest size. A coupling is the size of eQVzz/h, for the isotope's tabulated quadrupole moment Q (Stone, IAEA, INDC(NDS)-0833, 2021). A site's number counts its element's sites in the structure's order.", "Our tests had no ²H, and no ¹⁴N in a molecule. Where water or a CH₃, NH₃ or NH₄ group turns, a measured coupling is an average, and can be far smaller.", "The remaining notes are on the crystal's structure and ground state.", "The gap in r²SCAN+rVV10 is typically 20 to 30% too narrow, by our tests."], "caution": "Some of these results are doubtful; see the notes after them.", "structure": {"cell": {"a": 7.786, "b": 9.019, "c": 10.158, "alpha": 70.72, "beta": 75.32, "gamma": 66.82}, "sites": [["N", "2i", 0.2232, 0.0467, 0.0218], ["H", "2i", -0.0094, 0.5706, 0.3425], ["H", "2i", 0.0659, 0.6758, 0.0737], ["H", "2i", 0.1123, 0.6711, 0.3453], ["H", "2i", 0.2452, 0.0493, 0.2773], ["H", "2i", 0.2269, 0.2179, 0.8253], ["H", "2i", 0.2303, 0.858, 0.2078], ["H", "2i", 0.2892, 0.4869, 0.9348], ["H", "2i", 0.2997, 0.8215, 0.4814], ["H", "2i", 0.3244, 0.9658, 0.5196], ["H", "2i", 0.4238, 1.0084, 0.6968], ["H", "2i", 0.4227, 0.6307, 0.0943], ["Cd", "2i", 0.3659, 0.356, 0.3932], ["C", "2i", -0.0034, 0.2549, 0.311], ["C", "2i", 0.021, 0.2149, 0.4618], ["C", "2i", 0.0458, 0.6961, 0.9665], ["C", "2i", 0.1012, 0.1702, 0.0948], ["C", "2i", 0.1266, 0.1493, 0.2312], ["C", "2i", 0.158, 0.6145, 0.7468], ["C", "2i", 0.174, 0.5895, 0.8866], ["C", "2i", 0.2751, 0.0867, 0.8793], ["C", "2i", 0.281, 0.8827, 0.0961], ["C", "2i", 0.2993, 0.4969, 0.6629], ["C", "2i", 0.3841, 0.9679, 0.8094], ["C", "2i", 0.3887, 0.7591, 0.0318], ["C", "2i", 0.4484, 0.7948, 0.883], ["O", "2i", 0.1192, 0.7931, 0.4454], ["O", "2i", 0.1156, 0.584, 0.3059], ["O", "2i", 0.1825, 0.1865, 0.4898], ["O", "2i", 0.2313, 0.4342, 0.602], ["O", "2i", 0.3949, 0.8572, 0.4998], ["O", "2i", 0.4494, 0.3223, 0.1749], ["O", "2i", 0.4719, 0.4621, 0.6608]], "relaxed_in": "r²SCAN+rVV10", "starting_structure": "a measured one from the Crystallography Open Database"}, "values": {"sites": {"N": {"Vzz_1e21_V_per_m2": -4.94, "asymmetry": 0.18, "Vzz_axis": "at 88° to its shortest bond (to C)", "isotope": "14N", "quadrupole_coupling_size_MHz": 2.44, "highest_NQR_line_MHz": 1.94}, "H1": {"Vzz_1e21_V_per_m2": 3.03, "asymmetry": 0.12, "isotope": "2H", "quadrupole_coupling_size_MHz": 0.21, "highest_NQR_line_MHz": 0.163}, "H2": {"Vzz_1e21_V_per_m2": 2.7, "asymmetry": 0.07, "isotope": "2H", "quadrupole_coupling_size_MHz": 0.186, "highest_NQR_line_MHz": 0.143}, "H3": {"Vzz_1e21_V_per_m2": 3.37, "asymmetry": 0.11, "isotope": "2H", "quadrupole_coupling_size_MHz": 0.233, "highest_NQR_line_MHz": 0.181}, "H4": {"Vzz_1e21_V_per_m2": 2.83, "asymmetry": 0.08, "isotope": "2H", "quadrupole_coupling_size_MHz": 0.195, "highest_NQR_line_MHz": 0.15}, "H5": {"Vzz_1e21_V_per_m2": 2.82, "asymmetry": 0.08, "isotope": "2H", "quadrupole_coupling_size_MHz": 0.195, "highest_NQR_line_MHz": 0.15}, "H6": {"Vzz_1e21_V_per_m2": 2.72, "asymmetry": 0.1, "isotope": "2H", "quadrupole_coupling_size_MHz": 0.188, "highest_NQR_line_MHz": 0.146}, "H7": {"Vzz_1e21_V_per_m2": 2.88, "asymmetry": 0.06, "isotope": "2H", "quadrupole_coupling_size_MHz": 0.199, "highest_NQR_line_MHz": 0.152}, "H8": {"Vzz_1e21_V_per_m2": 2.93, "asymmetry": 0.14, "isotope": "2H", "quadrupole_coupling_size_MHz": 0.202, "highest_NQR_line_MHz": 0.159}, "H9": {"Vzz_1e21_V_per_m2": 3.65, "asymmetry": 0.13, "isotope": "2H", "quadrupole_coupling_size_MHz": 0.252, "highest_NQR_line_MHz": 0.198}, "H10": {"Vzz_1e21_V_per_m2": 2.83, "asymmetry": 0.07, "isotope": "2H", "quadrupole_coupling_size_MHz": 0.196, "highest_NQR_line_MHz": 0.15}, "H11": {"Vzz_1e21_V_per_m2": 2.79, "asymmetry": 0.06, "isotope": "2H", "quadrupole_coupling_size_MHz": 0.193, "highest_NQR_line_MHz": 0.148}, "Cd": {"Vzz_1e21_V_per_m2": 3.3, "asymmetry": 0.59}, "C1": {"Vzz_1e21_V_per_m2": 2.37, "asymmetry": 0.31}, "C2": {"Vzz_1e21_V_per_m2": 3.86, "asymmetry": 0.29}, "C3": {"Vzz_1e21_V_per_m2": 2.89, "asymmetry": 0.26}, "C4": {"Vzz_1e21_V_per_m2": -3.09, "asymmetry": 0.41}, "C5": {"Vzz_1e21_V_per_m2": 2.64, "asymmetry": 0.17}, "C6": {"Vzz_1e21_V_per_m2": 2.37, "asymmetry": 0.36}, "C7": {"Vzz_1e21_V_per_m2": 3.1, "asymmetry": 0.12}, "C8": {"Vzz_1e21_V_per_m2": -3.33, "asymmetry": 0.39}, "C9": {"Vzz_1e21_V_per_m2": -3.53, "asymmetry": 0.35}, "C10": {"Vzz_1e21_V_per_m2": 3.69, "asymmetry": 0.29}, "C11": {"Vzz_1e21_V_per_m2": 2.22, "asymmetry": 0.15}, "C12": {"Vzz_1e21_V_per_m2": 2.41, "asymmetry": 0.17}, "C13": {"Vzz_1e21_V_per_m2": 3.75, "asymmetry": 0.58}, "O1": {"Vzz_1e21_V_per_m2": -12.2, "asymmetry": 0.53, "isotope": "17O", "quadrupole_coupling_size_MHz": 7.58, "highest_NQR_line_MHz": 2.16}, "O2": {"Vzz_1e21_V_per_m2": -11.5, "asymmetry": 0.87, "isotope": "17O", "quadrupole_coupling_size_MHz": 7.14, "highest_NQR_line_MHz": 1.93}, "O3": {"Vzz_1e21_V_per_m2": -13.8, "asymmetry": 0.52, "isotope": "17O", "quadrupole_coupling_size_MHz": 8.51, "highest_NQR_line_MHz": 2.44}, "O4": {"Vzz_1e21_V_per_m2": -11.1, "asymmetry": 0.83, "isotope": "17O", "quadrupole_coupling_size_MHz": 6.88, "highest_NQR_line_MHz": 1.87}, "O5": {"Vzz_1e21_V_per_m2": -13.5, "asymmetry": 0.71, "isotope": "17O", "quadrupole_coupling_size_MHz": 8.34, "highest_NQR_line_MHz": 2.31}, "O6": {"Vzz_1e21_V_per_m2": -13.0, "asymmetry": 0.78, "isotope": "17O", "quadrupole_coupling_size_MHz": 8.02, "highest_NQR_line_MHz": 2.2}, "O7": {"Vzz_1e21_V_per_m2": -13.9, "asymmetry": 0.43, "isotope": "17O", "quadrupole_coupling_size_MHz": 8.6, "highest_NQR_line_MHz": 2.49}}}, "ground_state": {"method": "r²SCAN+rVV10", "program": "dft", "energy_above_hull_meV_per_atom": 170, "magnetic_order": "none"}, "notes_on_the_results": {"notes": ["By Löwdin's projections, N's p orbital along the axis of Vzz holds 1.46 electrons, and the two across it 1.20 each on average. These counts move charge from anions to cations, so they compare only between sites with like neighbours, and to about 0.03 electron. In our tests such counts followed large changes of a gradient, but not always those of about 10%.", "Where the asymmetry is near 1, Vzz's sign and axis say little.", "The remaining notes are on the crystal's structure and ground state.", "Its volume ends 5% smaller than in the measured structure from which it began. The calculation leaves out thermal and zero-point expansion."]}, "run_times": {"this_property": ["r²SCAN+rVV10 single point with electric field gradients (66 atoms, 72 k-points): 33 s on 16 vCPUs (AMD EPYC).", "r²SCAN+rVV10 single point (66 atoms, 72 k-points): 52 s on 16 vCPUs (AMD EPYC).", "Together these used 23 vCPU-minutes."]}}